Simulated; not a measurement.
{"formula": "Hf2ZrNb", "space_group": "P4/mmm", "property": "relaxed structure and formation energy", "method": {"name": "r²SCAN", "program": "dft", "known_error": "On alloys and other crystals with few anions or none in our tests, it missed measured formation enthalpies by 0.05 eV per atom and volumes by 1.5% on average. Its competing phases and elements may have used any of our builds. Put on one zero, their energies agreed within 0.13 meV per atom in nine of ten, but about one magnetic run in fifty ended in another state."}, "notes": ["The values with spin–orbit coupling rest on a further run, with no atom moved and the spins started along c. All the others leave it out.", "The hull is built from a list of measured and predicted phases of these elements, in the same method. Most of those were relaxed by a learned potential and then loosely by DFT, which in a few left the potential's cell as it was.", "In our tests the cohesive energies of 22 transition metals missed by 0.4 eV per atom on average, and a compound carries its elements' errors in proportion.", "The states at the Fermi level are averaged over about 0.1 eV.", "The formation energy is relative to hcp Hf, ω-Zr (lower in r²SCAN than its usual form) and bcc Nb.", "Our list of phases has no other structure of this formula, so none was compared."], "caution": "Some of these results are doubtful; see the notes after them.", "values": {"formation_energy_eV_per_atom": 0.114, "energy_above_hull_meV_per_atom": 126, "cohesive_energy_eV_per_atom": 6.1, "band_gap_eV": 0.0, "states_at_fermi_level_per_eV_per_atom": 1.42, "unenhanced_sommerfeld_coefficient_mJ_per_K2_per_mol_of_atoms": 3.35, "density_g_per_cm3": 10.48, "volume_Å3_per_atom": 21.44, "magnetic_order": "antiferromagnetic", "kind_of_order_is_decided_in_this_method": false, "net_moment_μB_per_formula_unit": 0.0, "formation_energy_with_spin_orbit_eV_per_atom": 0.11, "band_gap_with_spin_orbit_eV": 0.0, "states_at_fermi_level_with_spin_orbit_per_eV_per_atom": 1.45, "dimensions_of_bonding": 3, "is_polar": false, "nearest_neighbours_Å": {"Hf–Nb": 2.92, "Hf–Zr": 3.15}, "neighbours": {"Hf": "4 Nb at 2.92 Å, 5 Hf (1 at 3.15 and 4 at 3.47 Å) and 4 Zr at 3.15 Å", "Zr": "8 Hf at 3.15 Å, 4 Zr at 3.47 Å and 2 Nb at 3.56 Å", "Nb": "8 Hf at 2.92 Å, 4 Nb at 3.47 Å and 2 Zr at 3.56 Å"}, "lowest_mixture_of_other_formulas": [{"formula": "HfZr2", "space_group": "P6/mmm", "share_of_atoms": 0.375, "formation_energy_eV_per_atom": -0.03, "structure_is_from": "OQMD"}, {"formula": "Hf", "share_of_atoms": 0.375}, {"formula": "Nb", "share_of_atoms": 0.25}], "energy_above_that_mixture_meV_per_atom": 126}, "structure": {"cell": {"a": 3.472, "c": 7.114}, "sites": [["Hf", "2g", 0, 0, 0.2784], ["Zr", "1c", 0.5, 0.5, 0], ["Nb", "1d", 0.5, 0.5, 0.5]], "relaxed_in": "r²SCAN", "before_relaxation": {"source": "a calculated one from the Alexandria database", "space_group": "P4/mmm", "cell": {"a": 3.437, "c": 7.231}, "sites": [["Hf", "2g", 0, 0, 0.2761], ["Zr", "1c", 0.5, 0.5, 0], ["Nb", "1d", 0.5, 0.5, 0.5]]}}, "notes_on_the_results": {"notes": ["DFT reaches this structure both by itself and after a learned potential has taken the relaxation's first steps. No distortion of lower symmetry was looked for, except any that an order of spins or orbitals brings, so the crystal may be unstable against one.", "The magnetic order is undecided, since the lowest states are too close to rank with confidence. DFT often gives a metal weak moments that the real one lacks, so this one's may not be real."]}, "run_times": {"relaxation_and_ground_state": ["The learned potential PET-MAD, first guess at the structure, which DFT may not use (4 atoms): 13 s on 4 vCPUs (AMD EPYC).", "r²SCAN single point, 13 runs: from 8 s (4 atoms, 100 k-points, spin-polarised) to 46 s (8 atoms, 192 k-points, spin-polarised, light settings) on 4 vCPUs (Intel Xeon), summing to 4.7 min.", "r²SCAN single point (8 atoms, 1,200 k-points, spin-polarised): 41 s on 16 vCPUs (AMD EPYC).", "r²SCAN relaxation, 5 runs (4 atoms): from 10 s (432 k-points, 4 steps) to 54 s (432 k-points, spin-polarised, 8 steps) on 4 vCPUs (Intel Xeon), summing to 2.1 min.", "r²SCAN relaxation, 2 runs: 15 s (4 atoms, 2,400 k-points, 6 steps) and 42 s (8 atoms, 1,200 k-points, spin-polarised, 5 steps) on 16 vCPUs.", "r²SCAN single point with band energies (8 atoms, 1,200 k-points, bands at 144 k-points, spin-polarised): 41 s on 16 vCPUs (AMD EPYC).", "r²SCAN single point with density of states (8 atoms, 108 k-points, 864-point k-mesh for the density of states, spin-polarised): 25 s on 16 vCPUs (AMD EPYC).", "r²SCAN+SOC single point with density of states (8 atoms, 108 k-points, 864-point k-mesh for the density of states): 69 s on 16 vCPUs (Intel Xeon).", "Together these used 90 vCPU-minutes."]}}